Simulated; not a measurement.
{"formula": "DyNiP", "space_group": "P6_3/mmc", "property": "electric field gradients and quadrupole couplings", "method": {"name": "r²SCAN", "program": "our DFT code", "known_error": "In our tests on 74 crystals, 83 quadrupole couplings of various elements lay typically 10% from the measured ones, and within 25% four times in five, though small ones can be far off."}, "notes": ["The gradients are for atoms at rest. Vzz is the tensor's principal value of largest size. A coupling is the size of eQVzz/h, for the isotope's tabulated quadrupole moment Q (Stone, IAEA, INDC(NDS)-0833, 2021). A site's number counts its element's sites in the structure's order.", "The gradient at Ni is less sure than the known error says. In our repeats of gradients over 0.3 × 10²¹ V/m² that passed our other checks, our DFT code's and VASP's sizes differed by over a quarter at 17 of 48 sites of Ni and 12 of 44 of Ir, against 4% of all others.", "In our tests on five metals of lanthanides with 4f in the core, each relaxed in both codes, our DFT code's and VASP's gradients at atoms other than the lanthanide and Pt differed by up to a quarter, and small ones and their asymmetries by more.", "Any hyperfine field from the 4f moments of Dy is left out.", "The remaining notes are on the crystal's structure and ground state.", "Dy is calculated as trivalent, with its 4f electrons held in the core, so their moment and levels are left out. Its PAW file is pslibrary's, regenerated with an added f projector that was set by agreement with VASP."], "caution": "Some of these results are doubtful; see the notes after them.", "values": {"sites": {"Dy1": {"Vzz_1e21_V_per_m2": null}, "Dy2": {"Vzz_1e21_V_per_m2": null}, "Ni": {"Vzz_1e21_V_per_m2": 5.41, "asymmetry": 0.0, "Vzz_axis": "along c", "isotope": "61Ni", "quadrupole_coupling_size_MHz": 21.2, "highest_NQR_line_MHz": 10.6}, "P": {"Vzz_1e21_V_per_m2": -0.42, "asymmetry": 0.0}}}, "structure": {"cell": {"a": 3.872, "c": 15.427}, "sites": [["Dy", "2a", 0, 0, 0], ["Dy", "2b", 0, 0, 0.25], ["Ni", "4f", "1/3", "2/3", 0.1284], ["P", "4f", "1/3", "2/3", 0.623]], "relaxed_in": "r²SCAN", "starting_structure": "a calculated one from the Materials Project"}, "ground_state": {"method": "r²SCAN", "program": "our DFT code", "energy_above_hull_meV_per_atom": 0, "magnetic_order_without_4f_moments": "none"}, "notes_on_the_results": {"notes": ["In 10²¹ V/m², Vzz comes out as −2.32 (asymmetry 0.00) at Dy1 and +0.02 (asymmetry 0.00) at Dy2. That isn't given as a value, since the 4f electrons are frozen as a round shell, which leaves out their own gradient.", "By Löwdin's projections, Ni's d orbitals hold 8.90 electrons, and dxy + dx²−y² − (dxz + dyz)/2 − dz² is −0.08, with z along the axis of Vzz. These counts move charge from anions to cations, so they compare only between sites with like neighbours, and to about 0.03 electron. A positive imbalance makes Vzz more positive, but uneven p orbitals, which aren't counted, often outweigh it.", "At P, a coarser mesh of k-points may change the gradient by up to a quarter, or by 0.04 × 10²¹ V/m² where it is small."]}, "run_times": {"this_property": ["Our DFT code, r²SCAN single point with electric field gradients (12 atoms, 1,445 k-points): 10 s on 16 vCPUs (AMD EPYC).", "Our DFT code, r²SCAN single point with electric field gradients (12 atoms, 676 k-points): 23 s on 4 vCPUs (AMD EPYC).", "Our DFT code, r²SCAN single point (12 atoms, 676 k-points): 32 s on 4 vCPUs (AMD EPYC).", "Together these used 6.3 vCPU-minutes."]}}